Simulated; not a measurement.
{"formula": "Ba2AlSiP", "space_group": "P2_1/m", "property": "band gap", "method": {"name": "HSE06, without phonons or spin–orbit coupling, but for the values that name the coupling", "program": "dft", "known_error": "In our tests on 27 semiconductors to which it gave under 1 eV, HSE06 missed the measured gap by 0.2 eV on average."}, "notes": ["HSE06's band edges were sought on its k-mesh, at points where the ground state's bands lie at or near their edges, and where its own levels pointed to a narrower gap. So a place that symmetry doesn't fix is usually taken from those bands, and is only rough.", "Coordinates of k are in the reciprocal axes of the conventional cell."], "values": {"band_gap_eV": 0.64, "gap_type": "indirect", "valence_top_at": "Γ", "conduction_bottom_at": "near k = (0.42, 0.44, −0.37)", "least_direct_gap_eV": 0.9, "least_direct_gap_at": "near k = (0.42, 0.44, −0.37)", "band_gap_with_spin_orbit_eV": 0.64}, "structure": {"cell": {"a": 7.859, "b": 4.34, "c": 9.876, "beta": 107.37}, "sites": [["Ba", "2e", 0.1886, 0.25, 0.4067], ["Ba", "2e", 0.2297, 0.25, 0.9561], ["Al", "2e", 0.5164, 0.25, 0.7372], ["Si", "2e", 0.6547, 0.25, 0.2991], ["P", "2e", 0.8206, 0.25, 0.8242]], "relaxed_in": "r²SCAN+rVV10", "starting_structure": "a calculated one from the Alexandria database"}, "ground_state": {"method": "r²SCAN+rVV10", "program": "dft", "energy_above_hull_meV_per_atom": 80, "band_gap_eV": 0.36, "magnetic_order": "none"}, "notes_on_the_results": {"notes": ["Spin–orbit coupling doesn't change the gap in r²SCAN on this structure, and so is taken not to change HSE06's."]}, "run_times": {"this_property": ["HSE06 single point with band energies (10 atoms, 50 k-points, bands at 10 k-points): 23 s on 16 vCPUs (AMD EPYC).", "r²SCAN single point, 2 runs (10 atoms): 7 s (32 k-points) and 13 s (120 k-points) on 4 vCPUs (AMD EPYC).", "r²SCAN single point with band energies (10 atoms, 72 k-points, bands at 137 k-points): 11 s on 16 vCPUs (AMD EPYC).", "r²SCAN single point with band energies, 3 runs (10 atoms, 72 k-points): from 14 s (bands at 15 k-points) to 16 s (bands at 23 k-points) on 4 vCPUs (AMD EPYC), summing to 46 s.", "r²SCAN+SOC single point with band energies (10 atoms, 50 k-points, with a search for the band edges over many further k-points): 14 s on 16 vCPUs (AMD EPYC).", "Together these used 17 vCPU-minutes.", "Of these, the runs added for a study of the band edges with spin–orbit coupling (methods run: r²SCAN, r²SCAN+SOC) used 11 vCPU-minutes.", "A calculation may also rest on runs that weren't added for it."]}}